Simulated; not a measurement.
{"formula": "InTaO4", "space_group": "P2/c", "property": "relaxed structure and ground state", "method": {"name": "revPBE+D3", "program": "dft", "in_general": "The crystal is relaxed with density functional theory in a plane-wave PAW code, using revPBE+D3, with spin. That is revPBE, a GGA functional, with the D3(BJ) correction for dispersion forces. DFT starts from a learned potential's guess (PET-MAD or PET-OMat) where that lies near the starting structure, and from the starting structure too where the guess goes far. A few collinear magnetic orders are tried wherever a moment survives, and the relaxation keeps the starting symmetry unless such an order lowers it. All this is at 0 K, for perfectly ordered crystals, without zero-point energy, spin–orbit coupling or a Hubbard U."}, "values": {"volume_Å3_per_atom": 12.29, "density_g_per_cm3": 8.1, "formation_energy_eV_per_atom": -2.282, "band_gap_eV": 3.68, "least_direct_gap_eV": 3.87, "magnetic_order": "none"}, "structure": {"cell": {"a": 4.859, "b": 5.843, "c": 5.195, "beta": 91.33}, "sites": [["In", "2e", 0, 0.1776, 0.25], ["Ta", "2f", 0.5, 0.6726, 0.25], ["O", "4g", 0.2421, 0.1197, 0.5992], ["O", "4g", 0.2844, 0.398, 0.0624]], "relaxed_in": "revPBE+D3", "starting_structure": "a measured one from the Crystallography Open Database", "before_relaxation": {"space_group": "P2/c", "cell": {"a": 4.83, "b": 5.775, "c": 5.157, "beta": 91.43}, "sites": [["In", "2e", 0, 0.1784, 0.25], ["Ta", "2f", 0.5, 0.674, 0.25], ["O", "4g", 0.2398, 0.1191, 0.5986], ["O", "4g", 0.2848, 0.397, 0.0632]]}}, "measured": ["Measured at an unlisted temperature: a = 4.830 Å, b = 5.775 Å, c = 5.157 Å and β = 91.43° (Malingowski et al., Inorganic Chemistry, 2012; COD 4329321). The relaxed volume is 2.5% larger. In the measured cell, the relaxed fractional coordinates put every atom within 0.02 Å of its measured place."], "notes_on_the_results": {"notes": ["Relaxed InTaO₄: space group P2/c, 12 atoms in the primitive cell, 12.29 Å³ per atom, 8.10 g/cm³", "Neighbours: In has 6 O (2 at 2.14, 2 at 2.17 and 2 at 2.25 Å) [InO₆ octahedron, angles 79 to 106°]. Ta has 6 O (2 at 1.90, 2 at 2.00 and 2 at 2.14 Å) [TaO₆ octahedron, uneven bonds, angles 75 to 101°]. O1 has 1 Ta at 1.90 Å and 2 In at 2.17 and 2.25 Å. O2 has 2 Ta at 2.00 and 2.14 Å and 1 In at 2.14 Å. The shortest Ta–Ta distance is 3.29 Å, In–In 3.32 Å and In–Ta 3.62 Å.", "Formation energy: −2.282 eV per atom, from fcc In (space group Fm-3m, not its usual form), bcc Ta (space group Im-3m) and O₂ molecules.", "Magnetism: no moments survive from a start with parallel spins.", "Band gap (revPBE+D3): 3.68 eV, indirect, from a point near k = (0.33, 0, −0.26) to a point near k = (0.13, 0, 0.45). The least direct gap is 3.87 eV, at a point near k = (0.08, 0, 0.4). Here k is in the reciprocal axes of the conventional cell."]}, "run_times": {"this_calculation": ["revPBE+D3 single point, 2 runs (12 atoms): 6 s (256 k-points) and 33 s (72 k-points, spin-polarised) on 4 vCPUs.", "revPBE+D3 relaxation (12 atoms, 72 k-points, 6 steps): 52 s on 4 vCPUs (Intel Xeon).", "revPBE+D3 single point with band energies, 3 runs (12 atoms, 72 k-points): from 4 s (bands at 20 k-points) to 18 s (bands at 149 k-points) on 4 vCPUs, summing to 30 s.", "s-dftd3, D3 dispersion energies at several volumes (12 atoms): 2 s on 4 vCPUs (AMD EPYC).", "Together these used 8.2 vCPU-minutes."]}}